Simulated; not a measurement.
{"formula": "Na2UO4", "space_group": "Pccn", "property": "effective masses", "method": {"name": "r²SCAN without spin–orbit coupling or phonons, as the bare bands' conductivity masses, averaged over each edge's carriers at 300 K", "program": "The DFT code and BoltzTraP2 26.3.1"}, "notes": ["A carrier's mass is the harmonic mean over directions.", "The distance to the next band is the least at one k-point, among the states within 0.1 eV of the edge.", "A density-of-states mass gives the effective density of states at 300 K, and can lie under the conductivity mass where a band isn't parabolic.", "Values are capped at 50 mₑ. A heavier mass is only rough, and the interpolation's noise can make it far too light.", "In reality an actinide's 5f bands are much changed by spin–orbit coupling and by correlation, which are left out, so the figures for any edge that is made of them are only a rough guide.", "Coordinates of k are in the reciprocal axes of the conventional cell.", "The remaining notes are on the crystal's structure and ground state.", "A real form can lie above another if it is made at high pressure or temperature. DFT can also misrank two forms, as r²SCAN puts rutile above anatase, and hcp Co above bcc.", "Where empty 5f levels set the gap, that in r²SCAN can be far narrower than a hybrid functional's, and we haven't tested it against measurement.", "With spin–orbit coupling a gap in r²SCAN is usually too narrow, so it needn't be nearer the real one than the gap without."], "caution": "Some of these results are doubtful; see the notes after them.", "structure": {"cell": {"a": 5.901, "b": 11.943, "c": 5.905}, "sites": [["Na", "8e", 0.0283, 0.1568, 0.4578], ["U", "4a", 0, 0, 0], ["O", "8e", 0.0716, 0.1556, 0.0337], ["O", "8e", 0.1847, 0.5303, 0.8119]], "relaxed_in": "r²SCAN", "starting_structure": "a measured one from the Crystallography Open Database"}, "values": {"electron_mass_mₑ": 29, "electron_masses_by_direction_mₑ": {"along c": 18, "along a": 22, "along b": "over 50"}, "electron_density_of_states_mass_mₑ": 19, "effective_density_of_conduction_states_at_300_K_per_cm3": 2.1e+21, "conduction_bottom_at": "Γ", "distance_to_the_next_conduction_band_eV": 0.0, "hole_mass_mₑ": 4.7, "hole_masses_by_direction_mₑ": {"along b": 4.0, "along a": 4.1, "along c": 6.7}, "hole_density_of_states_mass_mₑ": 6.3, "effective_density_of_valence_states_at_300_K_per_cm3": 4e+20, "valence_top_at": "near k = (0, 0, 0.25)", "distance_to_the_next_valence_band_eV": 0.0}, "ground_state": {"method": "r²SCAN", "program": "dft", "energy_above_hull_meV_per_atom": 37, "magnetic_order": "none"}, "notes_on_the_results": {"notes": ["Electrons, whose edge lies at Γ: 18.1 mₑ along c, 21.7 along a and 1300 along b, with a harmonic mean of 29.4. Their density-of-states mass, with all bands and valleys, is 19.3 mₑ. At the edge's own wavevector, the next band lies 0.01 eV higher. Among the states within 0.1 eV of the edge, that vertical distance falls to zero.", "With spin–orbit coupling the valence top is at Γ, so the holes' masses may differ from these.", "The remaining notes are on the crystal's structure and ground state.", "The crystal lies 37 meV per atom above another structure of this formula, one from the Materials Project in space group Pbam."], "on_the_method": {"known_error": "We have no test on bands as narrow as its electrons' and holes', whose masses depend strongly on the functional, and whose real carriers often hop as small polarons."}}, "run_times": {"this_property": ["r²SCAN single point with band energies, 5 runs (28 atoms, 24 k-points): from 12 s (bands at 36 k-points) to 66 s (bands at 320 k-points) on 16 vCPUs (AMD EPYC), summing to 3.2 min.", "r²SCAN single point with band energies (28 atoms, 24 k-points, bands at 1 k-point): 14 s on 4 vCPUs (AMD EPYC).", "BoltzTraP2, band interpolation and Boltzmann transport (28 atoms, 16 bands, 443 irreducible k-points): 8 s on 4 vCPUs (AMD EPYC).", "Together these used 53 vCPU-minutes."]}}